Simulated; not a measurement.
{"formula": "Mo3Al2C", "space_group": "P4_132", "property": "surface energy and work function", "of": {"face": "(1 0 0)", "termination": "Mo, with Al at 0.13 Å beneath it as cut"}, "method": {"name": "r²SCAN on a slab", "program": "dft", "known_error": "In our r²SCAN tests, work functions were 0.2 eV too low on average and up to 0.7 (37 faces of 16 crystals), and five elements' mean surface energies within 21% of measurement; compounds' are untested."}, "notes": ["The surface stress is rough: in our test on one face of a metal, it went from 0.8 to 1.9 N/m with the mesh and the thickness.", "The cut breaks 29.8 Mo–Al (2.82 to 2.91 Å), 17.0 Mo–Mo (2.87 to 2.91 Å), 8.5 Mo–C (2.15 Å) and 4.3 Al–Al (2.55 Å) bonds per nm², for the two new faces together.", "The slab is bare and stoichiometric. A learned potential (PET-OMat) chose its cut and starting positions, from which r²SCAN relaxed it. A reconstruction may have been missed, and no other thickness was tried."], "values": {"surface_energy_J_per_m2": 2.5, "work_function_eV": 4.25, "tensile_surface_stress_averaged_over_directions_N_per_m": 1.9, "outer_atoms_move_out_from_slab_middle_A": {"Mo": -0.18}}, "structure": {"cell": {"a": 6.853}, "sites": [["Mo", "12d", 0.125, 0.2015, 0.4515], ["Al", "8c", 0.0668, 0.0668, 0.0668], ["C", "4a", 0.375, 0.375, 0.375]], "relaxed_in": "r²SCAN", "starting_structure": "a calculated one from the Materials Project", "slab": {"atoms": 48, "thickness_A": 13.7, "surface_cell": {"a": 6.85, "b": 6.85, "gamma": 90.0}}}, "ground_state": {"method": "r²SCAN", "program": "dft", "energy_above_hull_meV_per_atom": 61, "magnetic_order": "none"}, "notes_on_the_results": {"notes": ["Another cut of this face gives 2.51 J/m²."]}, "run_times": {"this_property": ["The learned potential PET-OMat, first guess at the structure, which DFT may not use (24 atoms): 9 s on 4 vCPUs (Intel Xeon).", "The learned potential PET-OMat, screening and relaxations of candidate slabs, 4 runs: from 54 s (at most 112 atoms, 1 face) to 2.9 min (at most 200 atoms, 3 faces) on 16 vCPUs, summing to 7.1 min.", "r²SCAN relaxation in a fixed cell, 5 runs (cell with vacuum): from 4.6 min (72 atoms, 16 k-points, 6 steps) to 29 min (96 atoms, 16 k-points, 7 steps) on 16 vCPUs (AMD EPYC), summing to 58 min.", "r²SCAN single point, 9 runs: from 32 s (24 atoms, 640 k-points) to 9.0 min (96 atoms, 36 k-points, cell with vacuum) on 16 vCPUs, summing to 24 min.", "Together these used 24 vCPU-hours.", "These runs were for 5 cuts of its faces together."]}}